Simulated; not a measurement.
{"formula": "SrGa2O4", "space_group": "P2_1/c", "property": "point defect", "of": {"defect": "interstitial H"}, "method": {"name": "HSE06 supercell at one k-point, with the atoms relaxed from where r²SCAN left them after a search in PBEsol, and corrected for its size, with r²SCAN's changes of energy in a larger supercell of 224 atoms", "program": "VASP 6.6.1, with our DFT code for the band gap and the permittivities, and pydefect 0.10.1 for the correction", "known_error": "Hydrogen's levels were 0.09 eV from measured ones on average in eight semiconductors, though in wide gaps it came out deep where a shallow state is also seen; those tests had no larger supercell and no relaxation in the hybrid."}, "notes": ["Charges from +1 to −1 were calculated, in a supercell of 112 atoms whose images lie 12.0 Å apart. There, at one mean-value k-point, away from Γ, VASP relaxed 46 defect structures with PBEsol, and then, with r²SCAN, the best at each charge that the defect held. A relaxation stops, often at its first step in the second functional, once it is predicted to gain under 4 meV more in the first or 8 meV in the second, and that gain is counted. One that runs out of steps may have up to 50 meV left. The size correction (after Kumagai and Oba) uses a static permittivity of 8.9 to 13.2 by axis.", "Only its likeliest places were calculated, so a lower one may have been missed. Only the nearest neighbours are listed, so longer bonds may be left out.", "The remaining notes are on the crystal's structure and ground state.", "The gap in r²SCAN is typically 20 to 30% too narrow, by our tests."], "caution": "Some of these results are doubtful; see the notes after them.", "structure": {"cell": {"a": 8.119, "b": 10.752, "c": 12.002, "beta": 131.05}, "sites": [["Sr", "4e", 0.2035, 0.1532, 0.1994], ["Sr", "4e", 0.2208, 0.6089, 0.2256], ["Ga", "4e", 0.1683, 0.1144, 0.905], ["Ga", "4e", 0.2585, 0.6142, 0.9296], ["Ga", "4e", 0.3486, 0.1371, 0.5677], ["Ga", "4e", 0.4025, 0.6348, 0.593], ["O", "4e", 0.0829, 0.5353, 0.7498], ["O", "4e", 0.1056, 0.2413, 0.4542], ["O", "4e", 0.1852, 0.7164, 0.4163], ["O", "4e", 0.2449, 0.5197, 0.0524], ["O", "4e", 0.3165, 0.0266, 0.0794], ["O", "4e", 0.3144, 0.1165, 0.8355], ["O", "4e", 0.4524, 0.135, 0.472], ["O", "4e", 0.4637, 0.7176, 0.7516]], "relaxed_in": "r²SCAN", "starting_structure": "a calculated one from the Materials Project"}, "values": {"host_band_gap_eV": 4.57, "stable_charges": [1, -1], "transition_levels": [{"charges": "+1/-1", "above_valence_band_eV": 3.97, "below_conduction_band_eV": 0.6}]}, "ground_state": {"method": "r²SCAN", "program": "our DFT code", "energy_above_hull_meV_per_atom": 0, "magnetic_order": "none"}, "notes_on_the_results": {"notes": ["VASP then relaxed the perfect cell and three of the defect's structures in HSE06, on the same lattice. The perfect cell's atoms moved by up to 0.02 Å, which gained 0.08 eV, and the defect's structures were given the same moves beforehand. The valence-band top is the perfect cell's highest level, moved by r²SCAN's step from its k-point to the true top. The gap of 4.57 eV is HSE06's by our DFT code on r²SCAN's structure, plus the 0.04 eV by which relaxing widened it at the cell's k-point.", "With r²SCAN, VASP also relaxed the states that are stable or nearly so in a larger supercell, of 224 atoms whose images lie 16.1 Å apart, and corrected them likewise. That changed their energies by +0.02 eV at +1, 0.00 eV at 0 and −0.02 eV at −1. HSE06 wasn't run in that cell, and its energies at those charges are given the same changes.", "As the Fermi level rises through the gap, the defect's charge goes from +1 to −1. (+1/−1) lies 3.97 eV above the valence-band top and 0.60 eV below the conduction-band bottom. It takes more than one electron at once (negative U), and there the charge 0 lies 0.56 eV higher by a hydrogen-like estimate.", "Counting from the valence-band top, the study from r²SCAN's energies, in HSE06's gap of 4.53 eV on r²SCAN's structure, has (+1/−1) at 3.83 eV.", "At a charge of +1, it has 2 O at 1.17 to 1.23 Å. At a charge of −1, it has 1 Ga at 1.68 Å and 1 Sr at 2.25 Å.", "The defect's own relaxation in HSE06 gained 0.02 eV at +1, 0.02 eV at 0 and 0.05 eV at −1.", "From H₂ gas at 1000 K and 1 bar, whatever else that would form, H⁺ costs −2.28 eV with the Fermi level at the valence-band top.", "HSE06 often makes so wide a gap too narrow, by a few tenths of an eV or, in the widest, by over 2 eV, so levels may lie further from one edge or both than is given, and one just inside the true gap may be missed."]}, "run_times": {"this_property": ["Our DFT code, r²SCAN single point (56 atoms, 16 k-points): 11 s on 16 vCPUs (AMD EPYC).", "Our DFT code, HSE06 single point with band energies (56 atoms, 8 k-points, bands at 5 k-points): 5.8 min on 32 vCPUs (AMD EPYC).", "Our DFT code, r²SCAN single point with band energies (56 atoms, 36 k-points, bands at 4 k-points): 20 s on 16 vCPUs (AMD EPYC).", "Our DFT code, r²SCAN DFPT Γ-point phonons, permittivity and Born charges with their ground state (56 atoms, 16 k-points, further k-points of its own for the field's response): 9.4 min on 16 vCPUs (AMD EPYC).", "pydefect, finite-size charge corrections, 50 runs: 2 to 4 s each on 4 vCPUs, summing to 2.2 min.", "Its runs, timed or not, include those on the perfect crystal, and the semilocal search for the defect's structures."]}}